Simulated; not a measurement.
{"formula": "C16H10Cl4O6Zn", "space_group": "P-1", "property": "point defect", "of": {"defect": "F on O's site", "site": ["O", "2i", 0.0304, 0.9717, 0.6787]}, "method": {"name": "r²SCAN+rVV10 supercell at one k-point, searched from several starting structures in PBEsol, relaxed in VASP, given its energies by single points in our DFT code, corrected for its size, and set against HSE06's band edges", "program": "VASP 6.6.1 for the supercells' structures, with our DFT code for their energies, our DFT code for the band edges and the permittivity, and pydefect 0.10.1 for the correction", "known_error": "Twenty donors' levels were 0.15 eV from measured ones on average, but the seven deeper than 0.1 eV were 0.4 off and the worst 1.4; formation energies were 0.5 eV off for Schottky and Frenkel pairs, nearly all in halides, and a like calculation of neutral oxygen vacancies was 0.8 eV off. All those tests but the oxygen vacancies' had VASP's energies for the supercells, and not our DFT code's. The cells weren't relaxed again in our DFT code, which would usually change the energies only slightly. A capture's relaxation and emission peak are more sensitive to that."}, "notes": ["A charge more negative than −1 would be unusual for this defect, and isn't counted. Its last electrons may be trapped on the host's atoms beside it. Whether a charge more negative than −1 is stable isn't known, since that turns on an energy that this method can't give.", "The remaining notes are on the crystal's structure and ground state.", "The gap in r²SCAN+rVV10 is typically 20 to 30% too narrow, by our tests."], "caution": "Some of these results are doubtful; see the notes after them.", "structure": {"cell": {"a": 4.666, "b": 10.249, "c": 18.537, "alpha": 80.19, "beta": 90.49, "gamma": 83.2}, "sites": [["Zn", "2i", 0.1704, 0.0373, 0.4127], ["H", "2i", 0.1682, 0.6113, 0.9017], ["H", "2i", 0.1877, 0.6021, 0.4598], ["H", "2i", 0.2365, 0.3355, 0.2662], ["H", "2i", 0.3412, 0.063, 0.0252], ["H", "2i", 0.3099, 0.3247, 0.8016], ["H", "2i", 0.39, 0.7678, 0.8109], ["H", "2i", 0.3754, 0.0814, 0.2372], ["H", "2i", 0.425, 0.9129, 0.2777], ["H", "2i", 0.4993, 0.6251, 0.5091], ["H", "2i", 0.4541, 0.3063, 0.3895], ["C", "2i", 0.0532, 0.0107, 0.112], ["C", "2i", 0.1039, 0.7172, 0.8974], ["C", "2i", 0.1007, 0.2354, 0.0567], ["C", "2i", 0.1392, 0.7733, 0.5099], ["C", "2i", 0.1555, 0.9438, 0.8411], ["C", "2i", 0.1811, 0.0994, 0.0611], ["C", "2i", 0.2299, 0.8069, 0.8461], ["C", "2i", 0.2426, 0.4218, 0.6897], ["C", "2i", 0.2638, 0.6295, 0.5104], ["C", "2i", 0.3016, 0.5265, 0.635], ["C", "2i", 0.3, 0.97, 0.6756], ["C", "2i", 0.3593, 0.4063, 0.7601], ["C", "2i", 0.3881, 0.4017, 0.2784], ["C", "2i", 0.4596, 0.0014, 0.7411], ["C", "2i", 0.4562, 0.5042, 0.2248], ["C", "2i", 0.489, 0.6138, 0.6517], ["O", "2i", 0.0304, 0.9717, 0.6787], ["O", "2i", 0.0623, 0.2019, 0.4479], ["O", "2i", 0.1734, 0.5353, 0.5678], ["O", "2i", 0.2517, 0.8564, 0.4645], ["O", "2i", 0.2729, 0.0394, 0.795], ["O", "2i", 0.435, 0.9455, 0.6197], ["Cl", "2i", 0.0276, 0.3059, 0.669], ["Cl", "2i", 0.1517, 0.8416, 0.1178], ["Cl", "2i", 0.2622, 0.3445, 0.9925], ["Cl", "2i", 0.3036, 0.5222, 0.1378]], "relaxed_in": "r²SCAN+rVV10", "starting_structure": "a measured one from the Crystallography Open Database"}, "values": {"host_band_gap_eV": 4.28, "stable_charges": [1, -1], "further_charges_may_be_stable": true, "transition_levels": [{"charges": "+1/-1", "above_valence_band_eV": 1.61, "below_conduction_band_eV": 2.67}], "formation_energy_with_fermi_level_at_valence_band_top_eV": {"+1": 1.13, "0": 2.89, "-1": 4.35}, "formation_energy_with_fermi_level_in_mid_gap_eV": 2.21, "growth_for_these_energies": {"chemical_potentials_from_elements_at_0_K_eV": {"F": -2.94, "O": -2.08}, "in_equilibrium_with": ["the phases into which the crystal would decompose, in its place", "elemental C", "solid CO₂ from the Materials Project", "solid (H₃O)Cl from the Materials Project", "solid (H₃O)Cl·2H₂O from the Materials Project", "solid (H₃O)F from the Materials Project"]}, "capture_of_a_carrier": {"charge_before": 1, "captures": "electron", "zero_phonon_line_eV": 2.52, "relaxation_energy_eV": 1.2, "mean_phonon_energy_meV": 77, "huang_rhys_factor": null, "classical_barrier_to_nonradiative_capture_eV": 0.36, "emission_peak_if_radiative_eV": 1.32, "emission_width_at_300_K_eV": 0.75}}, "ground_state": {"method": "r²SCAN+rVV10", "program": "our DFT code", "energy_above_hull_meV_per_atom": 284, "magnetic_order": "none"}, "notes_on_the_results": {"notes": ["Charges from +1 to −3 were calculated, in a supercell of 148 atoms whose images lie 9.3 Å apart. There, at one mean-value k-point, away from Γ, VASP relaxed 20 defect structures with PBEsol, and then, with r²SCAN+rVV10, the best at each charge that the defect held. A relaxation stops, often at its first step in the second functional, once it is predicted to gain under 4 meV more in the first or 8 meV in the second, and that gain is counted. One that runs out of steps may have up to 50 meV left. The size correction (after Kumagai and Oba) uses a static permittivity of 3.1 to 3.9 by axis. Of three sites it is on the one that is lowest at a charge of +1, by 0.20 and 1.59 eV in PBEsol. Its other charges were started only there, and on another site its levels may differ. Of the six sites that O has, only three were calculated.", "Aligned by the mean electrostatic potential, HSE06's valence-band top lies 0.43 eV below r²SCAN+rVV10's, and its conduction-band bottom 0.44 eV above r²SCAN+rVV10's, whose gap is 3.42 eV with the supercell's settings. Unless it is said below, a deep level stays put while those edges move, so its depth changes by that edge's shift.", "The formation energies and levels are from single points in our DFT code with r²SCAN+rVV10, at the same k-point, on the structures that VASP relaxed: the perfect cell's and the defect's at charges of +1, 0, −1, −2 and −3. The elements' energies are our DFT code's too, as the chemical potentials are. The structures, the spins, the orbitals that decide which states count and the relaxation that follows a capture are VASP's. So are r²SCAN's own gap and band edges above, and the energy by which the perfect crystal traps a carrier, which therefore compares only roughly with the energies here.", "The level (+1/−1) takes more than one electron at once (negative U), and there the charge 0 lies 0.15 eV higher.", "At a charge of +1, it has 1 C at 1.36 Å, where O had 1 C at 1.26 Å. At a charge of −1, it has 2 H at 1.81 to 2.08 Å and 1 Zn at 1.98 Å, where O had 1 C at 1.26 Å and 1 Zn at 1.95 Å (of which 1 C is now 2.73 Å away), and lies 1.8 Å off the site. At a charge of −2, with one unpaired electron and 57% of the atoms' spin on one C, it has 1 Zn at 1.91 Å and 1 H at 1.98 Å, where O had 1 C at 1.26 Å and 1 Zn at 1.95 Å (of which 1 C is now 3.44 Å away), and lies 2.9 Å off the site, and one Zn atom has moved 1.0 Å off its site.", "By these energies the crystal can't form from Cl₂, H₂ and O₂ at 1000 K and 1 bar (−1.20 eV for Cl, −0.71 eV for H and −1.10 eV for O), so, of the growths that its competing phases allow, the one that needs the least of those gases is taken, whether or not it is the best. These energies put the crystal 284 meV per atom above its competing phases of other formulas, so it is taken as level with them, which narrows the chemical potentials' range or fixes them.", "At a charge of +1 the defect can capture an electron from the conduction-band bottom, which frees 2.52 eV. The atoms then move, by 10.0 amu^½ Å in mass-weighted distance, and give 1.20 eV to phonons, so the emission peaks at 1.32 eV. Of that relaxation, 0.07 eV is the correction for the cell's size, mostly for the ions' polarisation beyond it. The motion and its forces are only those within the cell. By the forces that set off that motion, the phonons' mean energy is 77 meV, and so the Huang–Rhys factor is 16. That makes the band 0.71 eV wide at half its height in the cold, and 0.75 eV at 300 K. The two states' parabolas cross 0.36 eV up, which is the classical barrier to capture without light. Any error in HSE06's gap passes into these energies. This capture is at the level (+1/0), 1.77 eV above the valence-band top and 2.52 eV below the conduction-band bottom. That isn't among the levels above, since the state at a charge of 0 misses being stable by 0.15 eV where it comes nearest. In that state, with one unpaired electron and 61% of the atoms' spin on one C and one O, it has 1 C at 1.45 Å, where O had 1 C at 1.26 Å, and lies 1.5 Å off the site, and one H atom has moved 0.8 Å towards the defect's site. Stiff modes rule the phonons' mean energy, and far softer ones the atoms' motion, so that Huang–Rhys factor can't be trusted. The electron is taken from its band's edge, though by this method it first traps itself in this crystal, by 0.80 eV, which would lower the zero-phonon line by as much. In our tests in GaN, this method's emission peaks were 0.15 to 0.9 eV too low.", "These numbers aren't settled, and are only for information. Counted from the valence-band top, the runs put the level (−1/−2) at 4.15 eV.", "No growth is in equilibrium with so unstable a crystal. Its own atoms' chemical potentials are on average 0.28 eV higher than those that are used, and one element's may be many times that, which would shift the formation energies, but not the levels.", "At a charge of −2 it has moved so far that it is really an interstitial beside a vacancy. Only the nearest neighbours are listed, so longer bonds may be left out. HSE06 often makes so wide a gap too narrow, by a few tenths of an eV or, in the widest, by over 2 eV, so levels may lie further from one edge or both than is given, and one just inside the true gap may be missed. The edges' error also passes into the formation energies of charged states, and of those with a shallow or localised carrier.", "At one or more charges, the potentials at the distant atoms, on which the correction for the supercell's size is aligned, disagree among themselves. So that correction is unusually uncertain there, and the values that it's likeliest to spoil aren't given.", "The remaining notes are on the crystal's structure and ground state.", "Its volume ends 5% smaller than in the measured structure from which it began. The calculation leaves out thermal and zero-point expansion."]}, "run_times": {"this_property": ["Our DFT code, r²SCAN single point, 2 runs (74 atoms): 9 s (12 k-points) and 27 s (48 k-points) on 16 vCPUs (AMD EPYC).", "Our DFT code, r²SCAN single point with band energies, 3 runs (74 atoms): from 15 s (30 k-points, bands at 4 k-points) to 23 s (12 k-points, bands at 22 k-points) on 16 vCPUs (AMD EPYC), summing to 61 s.", "Our DFT code, HSE06 single point with band energies (74 atoms, 8 k-points, bands at 2 k-points): 6.5 min on 32 vCPUs (Intel Xeon).", "Our DFT code, r²SCAN DFPT Γ-point phonons, permittivity and Born charges with their ground state (74 atoms, 12 k-points, further k-points of its own for the field's response): 3.3 min on 16 vCPUs (AMD EPYC).", "pydefect, finite-size charge corrections, 23 runs: 2 to 4 s each on 4 vCPUs, summing to 56 s.", "Our DFT code, r²SCAN+rVV10 single point, 6 runs (148 atoms, 1 k-point): from 1.8 min to 3.6 min (spin-polarised, charged cell) on 4 vCPUs (Intel Xeon), summing to 15 min.", "Our DFT code, r²SCAN+rVV10 single point with band energies (74 atoms, 30 k-points, bands at 4 k-points): 47 s on 16 vCPUs (Intel Xeon).", "Its runs, timed or not, include those on the perfect crystal, and any on an element, but not those behind its hull of competing phases."]}}